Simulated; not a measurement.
{"formula": "NiCuAuZn", "space_group": "F-43m", "property": "Mössbauer parameters", "of": {"nucleus": "197Au"}, "method": {"name": "r²SCAN", "program": "dft", "known_error": "In our tests on ten salts, and no alloy, its splittings missed the measured ones by 0.4 mm/s on average, and by as much where they were small."}, "notes": ["The parameters are for atoms at rest. They are calculated with harder PAW data than usual. Velocities are for the γ ray of 77.3 keV.", "The line was fitted to shifts from −1.47 to +2.45 mm/s, so one outside that range may be further off.", "The values leave out spin–orbit coupling."], "values": {"sites": {"Au": {"isomer_shift_mm_per_s": null, "quadrupole_splitting_mm_per_s": 0}}}, "structure": {"cell": {"a": 5.955}, "sites": [["Ni", "4a", 0, 0, 0], ["Cu", "4b", 0.5, 0.5, 0.5], ["Au", "4c", 0.25, 0.25, 0.25], ["Zn", "4d", 0.75, 0.75, 0.75]], "relaxed_in": "r²SCAN", "starting_structure": "a calculated one from the Open Quantum Materials Database"}, "ground_state": {"method": "r²SCAN", "program": "dft", "energy_above_hull_meV_per_atom": 85, "magnetic_order": "none"}, "notes_on_the_results": {"notes": ["At Au the isomer shift comes out as +2.93 mm/s.", "By Löwdin's projections, Au's d orbitals hold 9.73 electrons. These counts move charge from anions to cations, so they compare only between sites with like neighbours, and to about 0.03 electron.", "The isomer shift is against a source in Pt, from the density at the nucleus by a straight line that is fitted to the measured shifts of 12 sites. It misses those by nearly a fifth of their range, so the shift isn't given as a value."]}, "run_times": {"this_property": ["r²SCAN single point with electric field gradients, 2 runs (4 atoms, 800 eV cutoff): 65 s (19×19×19 k-mesh) and 2.7 min (27×27×27 k-mesh) on 4 vCPUs (Intel Xeon).", "r²SCAN single point (4 atoms, 16×16×16 k-mesh): 36 s on 4 vCPUs (Intel Xeon).", "Together these used 18 vCPU-minutes."]}}